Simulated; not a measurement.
{"formula": "BaYAuTe3", "space_group": "C2/m", "property": "Bader charges", "method": {"name": "r²SCAN+rVV10, with Bader's analysis of the density", "program": "our DFT code", "known_error": "In our tests on over 100 crystals, our DFT code's and VASP's mean charges of an element differed by 0.01 e in the median, and by about 0.3 e at most, in perchlorates, where our DFT code's match a calculation with all the electrons."}, "notes": ["Sites are numbered by element in the order of the structure's list, and are given only where an element's atoms differ by 0.05 e or more.", "A Bader charge is not an oxidation state: in a salt it's usually smaller, and in an alloy it also counts how the atoms share the space.", "Our own script averages the atoms' charges, and gives any maximum of the density on a bond between two like atoms of a non-metal or metalloid to those atoms.", "The values leave out spin–orbit coupling.", "The remaining notes are on the crystal's structure and ground state.", "Without spin–orbit coupling, a narrow gap in r²SCAN+rVV10 of a compound of Sb, Te, Hg or Tl can be too wide as well as too narrow.", "With spin–orbit coupling a gap in r²SCAN+rVV10 is usually too narrow, so it needn't be nearer the real one than the gap without."], "caution": "The crystal's structure or ground state is in some doubt; see the notes after the results.", "structure": {"cell": {"a": 19.846, "b": 4.451, "c": 9.001, "beta": 100.66}, "sites": [["Ba", "4i", 0.1276, 0, 0.5781], ["Y", "4i", 0.1618, 0, 0.0899], ["Au", "4i", 0.4514, 0, 0.7906], ["Te", "2a", 0, 0, 0], ["Te", "2d", 0, 0.5, 0.5], ["Te", "4i", 0.3151, 0, 0.6694], ["Te", "4i", 0.3232, 0, 0.1331]], "relaxed_in": "r²SCAN+rVV10", "starting_structure": "a calculated one from the Open Quantum Materials Database"}, "values": {"mean_charges_e": {"Ba": 1.38, "Y": 1.86, "Au": -0.31, "Te": -0.98}, "charges_of_unlike_sites_e": {"Te1": -0.54, "Te2": -0.89, "Te3": -0.95, "Te4": -1.27}, "mean_basin_volumes_Å3": {"Ba": 27.5, "Y": 16.3, "Au": 28.9, "Te": 40.9}}, "ground_state": {"method": "r²SCAN+rVV10", "program": "our DFT code", "energy_above_hull_meV_per_atom": 89, "magnetic_order": "none"}, "notes_on_the_results": {"notes": ["The remaining notes are on the crystal's structure and ground state.", "The crystal lies 89 meV per atom above another structure of this formula, one from Alexandria in space group Cmcm."]}, "run_times": {"this_property": ["Our DFT code, r²SCAN+rVV10 single point with Bader charges (12 atoms, 108 k-points): 17 s on 16 vCPUs (Intel Xeon)."]}}